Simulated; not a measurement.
{"formula": "Ca3Pd4Ga7", "space_group": "C2/m", "property": "plasma frequency and Fermi velocity", "method": {"name": "r²SCAN", "program": "The DFT code and BoltzTraP2 26.3.1", "known_error": "In our tests on 28 metals, its plasma frequencies missed the measured ones by 13% in the median and were mostly too high, most of all in the magnets Fe and FeSn, at 1.7 and 2.6 times the measured."}, "notes": ["BoltzTraP2 interpolated the bands from 4591 irreducible k-points. The sums over the Fermi surface are at 300 K, without spin–orbit coupling. The plasma frequency is Drude's, unscreened. All electrons are taken to have one mean free path λ, which isn't calculated. Correlations that make electrons heavier are left out."], "values": {"plasma_frequency_eV": 3.96, "rms_fermi_velocity_1e5_m_per_s": 5.72, "resistivity_times_mean_free_path_1e-16_ohm_m2": 19.0, "lowest_plasma_frequency_eV": 3.0, "highest_plasma_frequency_eV": 4.96, "resistivity_times_mean_free_path_along_best_axis_1e-16_ohm_m2": 12.4, "resistivity_times_mean_free_path_along_worst_axis_1e-16_ohm_m2": 31.0}, "structure": {"cell": {"a": 15.61, "b": 4.33, "c": 9.206, "beta": 123.69}, "sites": [["Ca", "2a", 0, 0, 0], ["Ca", "4i", 0.3039, 0, 0.3012], ["Pd", "4i", 0.1221, 0, 0.8438], ["Pd", "4i", 0.3377, 0, 0.7042], ["Ga", "2c", 0, 0, 0.5], ["Ga", "4i", 0.1452, 0, 0.4231], ["Ga", "4i", 0.322, 0, 0.9709], ["Ga", "4i", 0.4983, 0, 0.2883]], "relaxed_in": "r²SCAN", "starting_structure": "a calculated one from the Alexandria database"}, "ground_state": {"method": "r²SCAN", "program": "dft", "energy_above_hull_meV_per_atom": 34, "magnetic_order": "none"}, "notes_on_the_results": {"notes": ["The plasma frequency is 4.96 eV along b, 3.66 at 10° from the normal to the bc plane and 3.00 at 10° from c, with a root mean square of 3.96. On their own k-mesh, these sums have 0.34 states per eV and atom at the Fermi level.", "The resistivity times λ is 12.4 × 10⁻¹⁶ Ω m² along b, 22.2 at 11° from the normal to the bc plane and 31.0 at 11° from c, with a harmonic mean of 19.0."]}, "run_times": {"this_property": ["r²SCAN single point with band energies, 13 runs (14 atoms, 189 k-points): from 16 s (bands at 85 k-points) to 59 s (bands at 1,147 k-points) on 16 vCPUs (AMD EPYC), summing to 8.7 min.", "BoltzTraP2, band interpolation and Boltzmann transport, 4 runs (14 atoms, 8 bands): from 4 s (85 irreducible k-points) to 12 s (1,566 irreducible k-points) on 4 vCPUs (Intel Xeon), summing to 28 s.", "BoltzTraP2, band interpolation and Boltzmann transport (14 atoms, 8 bands, 4,591 irreducible k-points): 49 s on 32 vCPUs (AMD EPYC).", "Together these used 2.8 vCPU-hours."]}}